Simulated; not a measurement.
{"formula": "RbNa3Li12Si4O16", "space_group": "I4/m", "property": "dielectric response", "method": {"name": "r²SCAN perturbation theory, at 0 K", "program": "dft", "known_error": "In our tests against measurements, in r²SCAN, electronic permittivities of main-group and closed-shell compounds were typically 4% too high (65 crystals), and static ones under 20 were 4% off (85, mostly measured at room temperature)."}, "notes": ["The indices and the reflectance, at normal incidence, hold well below the gap and above the vibrations, and the polarisability is by Clausius and Mossotti's relation. A single permittivity is a mean over directions, and the single index and the reflectance follow from the mean electronic permittivity. The principal indices are listed lowest first, and the birefringence is their spread.", "Tensors have x along a and y in the plane of a and b, and a Born tensor is that of the atom at its site's listed position, with a row for each direction of the field. An element's sites are numbered in the structure's order.", "The listed frequencies are harmonic, at Γ and transverse, with each degenerate set given once. Stability away from Γ wasn't calculated.", "The remaining notes are on the crystal's structure and ground state.", "The gap in r²SCAN is typically 20 to 30% too narrow, by our tests."], "values": {"static_permittivity": 7.92, "electronic_permittivity": 2.55, "ionic_permittivity": 5.36, "refractive_index": 1.6, "principal_refractive_indices": [1.592, 1.6, 1.6], "birefringence": 0.008, "reflectance_below_the_gap": 0.053, "electronic_polarisability_Å3_per_formula_unit": 30.1, "static_permittivity_tensor": [[8.22, 0, 0], [0, 8.22, 0], [0, 0, 7.3]], "electronic_permittivity_tensor": [[2.56, 0, 0], [0, 2.56, 0], [0, 0, 2.53]], "born_charges_e": [{"site": "Rb", "mean": 1.31, "tensor": [[1.29, -0.04, 0], [0.04, 1.29, 0], [0, 0, 1.35]]}, {"site": "Na1", "mean": 1.13, "tensor": [[1.19, -0.01, 0], [0.01, 1.19, 0], [0, 0, 0.99]]}, {"site": "Na2", "mean": 1.05, "tensor": [[1.06, 0.02, 0], [-0.02, 1.06, 0], [0, 0, 1.05]]}, {"site": "Li1", "mean": 1.05, "tensor": [[1.06, 0.02, 0], [0.02, 0.97, 0], [0, 0, 1.11]]}, {"site": "Li2", "mean": 0.97, "tensor": [[1.01, 0.05, -0.11], [0.06, 0.96, 0.08], [-0.08, 0.08, 0.93]]}, {"site": "Si", "mean": 2.67, "tensor": [[2.61, 0.01, 0], [-0.01, 2.68, 0], [0, 0, 2.73]]}, {"site": "O1", "mean": -1.69, "tensor": [[-1.88, 0.39, 0], [0.44, -1.7, 0], [0, 0, -1.49]]}, {"site": "O2", "mean": -1.67, "tensor": [[-1.51, -0.33, 0], [-0.29, -2.06, 0], [0, 0, -1.44]]}, {"site": "O3", "mean": -1.72, "tensor": [[-1.52, 0.11, 0.06], [0.07, -1.69, -0.34], [0.02, -0.34, -1.94]]}], "infrared_active_frequencies_cm-1": [78, 95, 133, 155, 160, 165, 197, 255, 258, 259, 282, 306, 347, 395, 414, 422, 458, 479, 486, 533, 542, 567, 579, 593, 846, 892, 920, 960], "permittivity_that_each_adds": [0.46, 0.11, 1.29, 0.02, 0.29, 0.08, 0.32, 0.02, 0.2, 0.05, 0.01, 0.66, 0.29, 0.04, 0.18, 0.1, 0.05, 0.13, 0.1, 0.18, 0.16, 0.05, 0.2, 0.0, 0.01, 0.12, 0.13, 0.12], "other_optical_frequencies_cm-1": [119, 128, 145, 148, 155, 172, 173, 205, 217, 223, 227, 248, 260, 263, 271, 297, 302, 329, 352, 353, 358, 388, 396, 401, 406, 435, 439, 475, 477, 479, 487, 502, 522, 523, 542, 551, 578, 587, 605, 613, 616, 631, 839, 840, 890, 895, 913, 920, 926, 935], "highest_polar_longitudinal_frequency_cm-1": 1022}, "structure": {"cell": {"a": 10.843, "c": 6.285}, "sites": [["Rb", "2a", 0, 0, 0], ["Na", "2b", 0, 0, 0.5], ["Na", "4d", 0, 0.5, 0.25], ["Li", "8h", 0.0733, 0.2851, 0], ["Li", "16i", 0.1071, 0.7658, 0.256], ["Si", "8h", 0.2197, 0.5748, 0], ["O", "8h", 0.1067, 0.6739, 0], ["O", "8h", 0.161, 0.4347, 0], ["O", "16i", 0.084, 0.1964, 0.2837]], "relaxed_in": "r²SCAN", "starting_structure": "a calculated one from the Materials Project"}, "ground_state": {"method": "r²SCAN", "program": "dft", "energy_above_hull_meV_per_atom": 0, "magnetic_order": "none"}, "notes_on_the_results": {"notes": ["Of the 5.36 that the ions add to the mean permittivity, 1.29 comes from the vibration at 133 cm⁻¹ (kinetic energy 80% Na), 0.66 from that at 306 cm⁻¹ (67% Li and 21% O) and 0.46 from that at 79 cm⁻¹ (53% Rb and 31% Na). The polar vibrations' mean frequency, weighted by what each adds and taken over inverse squares, is 163 cm⁻¹.", "The lowest optical vibration's kinetic energy is 53% Rb and 31% Na, and the highest one's 54% O and 44% Si.", "The structure's symmetry forbids piezoelectricity."]}, "run_times": {"this_property": ["r²SCAN DFPT Γ-point phonons, permittivity and Born charges with their ground state (36 atoms, 32 k-points, further k-points of its own for the field's response): 50 s on 16 vCPUs (AMD EPYC)."]}}